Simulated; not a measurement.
{"formula": "FrFe(SeO4)2", "space_group": "R-3", "property": "band gap", "method": {"name": "HSE06, without phonons or spin–orbit coupling, but for the values that name the coupling", "program": "dft", "known_error": "In our tests on 44 magnetic insulators of 3d metals, HSE06 missed the measured gap, mostly an edge of absorption, by 0.7 eV on average, and was usually too wide."}, "notes": ["Whether the gap is direct is judged in the zone of the magnetic cell, which is twice as large as the crystal's primitive cell and folds its bands.", "Excitations within a partly filled d shell can absorb light far below this gap.", "That is with the moments along c, and is only an estimate, since a magnet's band edges may be other states in the two methods.", "The remaining notes are on the crystal's structure and ground state.", "Rough estimates, from structures that learned potentials relaxed, put some other structures of this formula higher, and DFT didn't calculate them.", "Nearly all the compounds of Fr from which the hull is built are copies of like elements' compounds, so a missing competing phase is likelier than usual.", "r²SCAN+U can choose the wrong magnetic order, or give one to a crystal that really has none."], "caution": "The crystal's structure or ground state is in some doubt; see the notes after the results.", "structure": {"cell": {"a": 5.056, "c": 27.849}, "sites": [["Fr", "3a", 0, 0, 0], ["Fe", "3b", 0, 0, 0.5], ["Se", "6c", 0, 0, 0.2281], ["O", "6c", 0, 0, 0.2863], ["O", "18f", 0.0076, 0.3751, 0.8757]], "relaxed_in": "r²SCAN+U (U = 2.5 eV on Fe)", "starting_structure": "a guess, made by putting other elements into another crystal's structure, with its cell estimated from like compounds, by learned potentials and a fit to DFT's volumes"}, "values": {"band_gap_eV": 4.01, "gap_type": "indirect", "least_direct_gap_eV": 4.04, "band_gap_with_spin_orbit_eV": 3.98, "sizes_of_the_largest_moments_within_atomic_spheres_μB": {"Fe": 4.1}}, "ground_state": {"method": "r²SCAN+U", "program": "dft", "energy_above_hull_meV_per_atom": 0, "band_gap_eV": 2.88, "band_gap_with_spin_orbit_eV": 2.85, "magnetic_order": "antiferromagnetic", "kind_of_order_is_decided_in_this_method": false}, "notes_on_the_results": {"notes": ["The gap with spin–orbit coupling is HSE06's, less the 0.03 eV that the coupling takes from the gap in r²SCAN+U on this structure.", "The remaining notes are on the crystal's structure and ground state.", "The magnetic order is undecided, since the lowest states are too close to rank with confidence.", "The gap depends on the order: in r²SCAN+U and on the same k-points, another state, with a net moment of 5.0 μB per formula unit, has a gap that is 0.10 eV narrower."]}, "run_times": {"this_property": ["HSE06 single point with band energies (24 atoms, 12 k-points, bands at 3 k-points, spin-polarised): 25 s on 32 vCPUs (AMD EPYC)."]}}